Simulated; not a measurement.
{"formula": "HfTiRh", "space_group": "I4mm", "property": "plasma frequency and Fermi velocity", "method": {"name": "r²SCAN", "program": "The DFT code and BoltzTraP2 26.3.1", "known_error": "In our tests on 28 metals, its plasma frequencies missed the measured ones by 13% in the median and were mostly too high, most of all in the magnets Fe and FeSn, at 1.7 and 2.6 times the measured."}, "notes": ["BoltzTraP2 interpolated the bands from 330 irreducible k-points. The sums over the Fermi surface are at 300 K, without spin–orbit coupling. The plasma frequency is Drude's, unscreened. All electrons are taken to have one mean free path λ, which isn't calculated. Correlations that make electrons heavier are left out."], "structure": {"cell": {"a": 3.15, "c": 10.22}, "sites": [["Hf", "2a", 0, 0, 0], ["Ti", "2a", 0, 0, 0.3167], ["Rh", "2a", 0, 0, 0.6664]], "relaxed_in": "r²SCAN", "starting_structure": "a calculated one from the Open Quantum Materials Database"}, "values": {"plasma_frequency_eV": 3.77, "rms_fermi_velocity_1e5_m_per_s": 3.9, "resistivity_times_mean_free_path_1e-16_ohm_m2": 14.8, "lowest_plasma_frequency_eV": 3.36, "highest_plasma_frequency_eV": 3.96, "resistivity_times_mean_free_path_along_best_axis_1e-16_ohm_m2": 13.3, "resistivity_times_mean_free_path_along_worst_axis_1e-16_ohm_m2": 19.2}, "ground_state": {"method": "r²SCAN", "program": "dft", "energy_above_hull_meV_per_atom": 28, "magnetic_order": "none"}, "notes_on_the_results": {"notes": ["The plasma frequency is 3.96 eV in the ab plane and 3.36 along c, with a root mean square of 3.77. On their own k-mesh, these sums have 0.60 states per eV and atom at the Fermi level.", "The resistivity times λ is 13.3 × 10⁻¹⁶ Ω m² in the ab plane and 19.2 along c, with a harmonic mean of 14.8."]}, "run_times": {"this_property": ["r²SCAN single point with band energies, 3 runs (3 atoms, 972 k-points): from 18 s (bands at 161 k-points) to 25 s (bands at 330 k-points) on 4 vCPUs (Intel Xeon), summing to 64 s.", "BoltzTraP2, band interpolation and Boltzmann transport, 2 runs (3 atoms, 3 bands): 4 s (161 irreducible k-points) and 5 s (330 irreducible k-points) on 4 vCPUs (AMD EPYC).", "Together these used 4.9 vCPU-minutes."]}}